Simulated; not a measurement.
{"formula": "ZnSeO3", "space_group": "Pnma", "property": "point defect", "of": {"defect": "S on O's site", "site": ["O", "8d", 0.1878, 0.0777, 0.3679]}, "method": {"name": "DD-RSH-CAM supercell at one k-point, with the atoms held where r²SCAN left them after a search in PBEsol, and corrected for its size", "program": "VASP 6.6.1, with our DFT code for the band gap and the permittivities, and pydefect 0.10.1 for the correction"}, "notes": ["No charge more positive than +4 was calculated, though it may reach one, so a level may be missing. An electron that might trap itself beside it wasn't sought. Only the nearest neighbours are listed, so longer bonds may be left out.", "The remaining notes are on the crystal's structure and ground state.", "A real form can lie above another if it is made at high pressure or temperature. DFT can also misrank two forms, as r²SCAN puts rutile above anatase, and hcp Co above bcc.", "The gap in r²SCAN is typically 20 to 30% too narrow, by our tests."], "caution": "Some of these results are doubtful; see the notes after them.", "structure": {"cell": {"a": 5.929, "b": 7.661, "c": 5.046}, "sites": [["Zn", "4a", 0, 0, 0], ["Se", "4c", 0.0271, 0.25, 0.484], ["O", "4c", 0.0743, 0.25, 0.8203], ["O", "8d", 0.1878, 0.0777, 0.3679]], "relaxed_in": "r²SCAN", "starting_structure": "a calculated one from the Materials Project"}, "values": {"host_band_gap_eV": 6.33, "stable_charges": [4, 3, 2, 0, -4], "further_charges_may_be_stable": true, "transition_levels": [{"charges": "+4/+3", "above_valence_band_eV": 0.87, "below_conduction_band_eV": 5.45}, {"charges": "+3/+2", "above_valence_band_eV": 1.34, "below_conduction_band_eV": 4.98}, {"charges": "+2/0", "above_valence_band_eV": 1.97, "below_conduction_band_eV": 4.36}, {"charges": "0/-4", "above_valence_band_eV": 4.8, "below_conduction_band_eV": 1.52}]}, "ground_state": {"method": "r²SCAN", "program": "our DFT code", "energy_above_hull_meV_per_atom": 44, "magnetic_order": "none"}, "notes_on_the_results": {"notes": ["Charges from +4 to −4 were calculated, in a supercell of 80 atoms whose images lie 10.1 Å apart. There, at one mean-value k-point, away from Γ, VASP relaxed 34 defect structures with PBEsol, and then, with r²SCAN, the best at each charge that the defect held. A relaxation stops, often at its first step in the second functional, once it is predicted to gain under 4 meV more in the first or 8 meV in the second, and that gain is counted. One that runs out of steps may have up to 50 meV left. The size correction (after Kumagai and Oba) uses a static permittivity of 10 to 21 by axis. Of two sites it is on the one that is lowest at a charge of 0, by 0.08 eV in PBEsol. Its other charges were started only there, and on another site its levels may differ.", "VASP then ran DD-RSH-CAM on nine of the defect's structures and on the perfect cell, with the atoms held. Those are the states that were stable in r²SCAN or might become so, and the hybrid hasn't tested any other charge. The valence-band top is the perfect cell's highest level, moved by r²SCAN's step from its k-point to the true top, and the gap of 6.3 eV is DD-RSH-CAM's by our DFT code. DD-RSH-CAM's share of exact exchange falls from 100% at short range to 24% at long range, which is the inverse of the crystal's electronic permittivity, and is half way between at 0.3 Å.", "As the Fermi level rises through the gap, the defect's charge goes from +4 to +3, then +2, then 0, then −4. (+4/+3) lies 0.87 eV above the valence-band top and 5.45 eV below the conduction-band bottom. (+3/+2) lies 1.34 eV above the valence-band top and 4.98 eV below the conduction-band bottom. (+2/0) lies 1.97 eV above the valence-band top and 4.36 eV below the conduction-band bottom. It takes more than one electron at once (negative U), and there the charge +1 lies 0.51 eV higher. (0/−4) lies 4.80 eV above the valence-band top and 1.52 eV below the conduction-band bottom. It takes more than one electron at once (negative U), and there the charge −1 lies 0.30 eV higher, −2 lies 0.58 eV higher and −3 lies 0.47 eV higher.", "Counting from the valence-band top, the study from r²SCAN's energies, in HSE06's gap of 5.2 eV, has (+4/+3) at 0.40 eV; (+3/+2) at 0.70 eV; (+2/0) at 1.27 eV; (0/−4) at 3.90 eV. That puts (+4/+3) 4.78 eV, (+3/+2) 4.48 eV, (+2/0) 3.91 eV and (0/−4) 1.28 eV below HSE06's conduction-band bottom.", "At a charge of 0, it has 1 Se at 2.15 Å and 2 Zn at 2.30 Å, where O had 1 Se at 1.73 Å and 2 Zn at 2.06 to 2.25 Å. At a charge of +2, it has 1 O at 1.65 Å, where O had 1 Se at 1.73 Å and 1 Zn at 2.06 Å (of which 1 Zn is now 2.50 Å away and 1 Se is now 2.29 Å away), and lies 0.5 Å off the site, and one O atom has moved 0.8 Å towards the defect's site. At a charge of +3, with one unpaired electron and 55% of the atoms' spin on one S and one O, it has 1 O at 1.58 Å, where O had 1 Se at 1.73 Å and 1 Zn at 2.06 Å (of which 1 Zn is now 2.54 Å away and 1 Se is now 2.46 Å away), and lies 0.6 Å off the site, and one O atom has moved 0.8 Å towards the defect's site. At a charge of −4, it has 2 Se at 2.16 to 2.52 Å and 2 Zn at 2.25 to 2.32 Å, where O had 1 Se at 1.73 Å and 2 Zn at 2.06 to 2.25 Å, and lies 0.5 Å off the site, and 2 O atoms have moved 1.1 Å away from the defect's site. At a charge of +4, it has 1 O at 1.55 Å, where O had 1 Se at 1.73 Å and 1 Zn at 2.06 Å (of which 1 Zn is now 2.71 Å away and 1 Se is now 2.42 Å away), and lies 0.7 Å off the site, and 2 Se atoms have moved 0.8 to 0.9 Å off their sites.", "At a charge of +4, DD-RSH-CAM leaves a force of 2.2 eV/Å, net of any in the perfect cell, on an atom, so that state might gain up to some tenths of an eV by relaxing.", "In r²SCAN another spin lay about as low at a charge of +4. The hybrid wasn't run with that spin, so such a charge may be more stable than it seems here.", "In the study in r²SCAN, the last hole at a charge of +4 is bound hardly more deeply, if at all, than one that traps itself in the perfect crystal, which gains 0.47 eV with its self-interaction avoided. So it may belong or pass to the host, and that charge may not be stable. In our tests on nine oxides of Zn, Cd or main-group metals, DD-RSH-CAM's gap was always wider than the measured one, by 0.7 eV on average. So this gap may be too wide, and levels may lie nearer one edge or both than is given.", "The remaining notes are on the crystal's structure and ground state.", "The crystal lies 44 meV per atom above another structure of this formula, a measured one (COD 9017370) in space group Pbca."], "on_the_method": {"known_error": "This sort of defect wasn't checked systematically, but donors' levels deeper than 0.1 eV were 0.4 eV from measured ones on average, and anion vacancies' 0.2 eV."}}, "run_times": {"this_property": ["Our DFT code, r²SCAN DFPT permittivity and Born charges with their ground state (20 atoms, 54 k-points, further k-points of its own for the field's response): 12 s on 16 vCPUs (AMD EPYC).", "Our DFT code, RPA@r²SCAN dielectric matrix at one q-point with its ground state (20 atoms, 2 k-points, 956 empty bands, 150 eV screening cutoff): 16 s on 16 vCPUs (Intel Xeon).", "Our DFT code, DD-RSH-CAM single point (20 atoms, 24 k-points): 48 s on 16 vCPUs (Intel Xeon).", "Our DFT code, DD-RSH-CAM's screened stand-in single point with band energies (20 atoms, 24 k-points, bands at 3 k-points): 94 s on 16 vCPUs (Intel Xeon).", "Our DFT code, r²SCAN single point (20 atoms, 54 k-points): 9 s on 4 vCPUs (Intel Xeon 6975P-C).", "Our DFT code, HSE06 single point with band energies (20 atoms, 24 k-points, bands at 3 k-points): 77 s on 16 vCPUs (Intel Xeon).", "Our DFT code, r²SCAN single point with band energies (20 atoms, 96 k-points, bands at 4 k-points): 12 s on 4 vCPUs (Intel Xeon).", "Our DFT code, r²SCAN DFPT Γ-point phonons, permittivity and Born charges with their ground state (20 atoms, 54 k-points, further k-points of its own for the field's response): 56 s on 16 vCPUs (AMD EPYC).", "pydefect, finite-size charge corrections, 46 runs: 2 to 3 s each on 4 vCPUs (AMD EPYC), summing to 1.7 min.", "Its runs, timed or not, include those on the perfect crystal, and the semilocal search for the defect's structures."]}}